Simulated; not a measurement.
{"formula": "C13H13BrF3NO5", "space_group": "P-1", "property": "refractive index and optical absorption", "method": {"name": "r²SCAN+rVV10 by independent particles, moved to HSE06's gap, without excitons, local fields, phonons or spin–orbit coupling", "program": "dft", "known_error": "In our tests on three crystals of molecules or rare-gas atoms the refractive index was 6 to 9% too high, partly because their relaxed cells are denser than the measured ones."}, "notes": ["Local fields, which are strong in a molecule or a molecular ion, would lower the index most along its bonds, and can halve the birefringence, though they hardly changed a carbonate's.", "The onsets rest on HSE06's gap, which is too narrow in such crystals, and leave out excitons, which lower a real edge and so take back much of that error, or reverse it. In our two tests, that gap lay 0.3 and 0.4 eV above the measured edge of absorption.", "Coordinates of k are in the reciprocal axes of the conventional cell.", "The remaining notes are on the crystal's structure and ground state.", "In a crystal of molecules, the gap in r²SCAN+rVV10 was typically 35 to 45% narrower than by G₀W₀ in our tests."], "structure": {"cell": {"a": 7.114, "b": 8.127, "c": 13.058, "alpha": 96.53, "beta": 100.64, "gamma": 95.08}, "sites": [["C", "2i", 0.0707, 0.1913, 0.3296], ["C", "2i", 0.0729, 0.2413, 0.1512], ["C", "2i", 0.1101, 0.8453, 0.8791], ["C", "2i", 0.1133, 0.8943, 0.7029], ["C", "2i", 0.1605, 0.2075, 0.4424], ["C", "2i", 0.1634, 0.2587, 0.256], ["C", "2i", 0.2049, 0.9141, 0.8075], ["C", "2i", 0.245, 0.7634, 0.295], ["C", "2i", 0.2712, 0.3892, 0.9096], ["C", "2i", 0.2921, 0.4648, 0.8117], ["C", "2i", 0.3398, 0.7359, 0.4076], ["C", "2i", 0.3688, 0.3811, 0.6473], ["C", "2i", 0.4376, 0.2424, 0.5797], ["H", "2i", 0.1432, 0.2942, 0.0938], ["H", "2i", 0.1589, 0.5069, 0.773], ["H", "2i", 0.158, 0.2847, 0.8922], ["H", "2i", 0.1824, 0.9496, 0.6459], ["H", "2i", 0.159, 0.8359, 0.4843], ["H", "2i", 0.2331, 0.484, 0.9662], ["H", "2i", 0.3038, 0.3298, 0.2806], ["H", "2i", 0.3011, 0.5567, 0.4913], ["H", "2i", 0.3465, 0.983, 0.8331], ["H", "2i", 0.3951, 0.1232, 0.6045], ["H", "2i", 0.4052, 0.5699, 0.8271], ["H", "2i", 0.4058, 0.3457, 0.9454], ["H", "2i", 0.439, 0.2312, 0.4175], ["O", "2i", 0.066, 0.1911, 0.5121], ["O", "2i", 0.2638, 0.5776, 0.4178], ["O", "2i", 0.2972, 0.859, 0.4795], ["O", "2i", 0.3455, 0.3364, 0.7386], ["O", "2i", 0.3453, 0.5187, 0.622], ["N", "2i", 0.353, 0.2425, 0.4707], ["Br", "2i", 0.2317, 0.8702, 0.0228], ["F", "2i", 0.059, 0.7809, 0.2896], ["F", "2i", 0.2561, 0.6353, 0.2222], ["F", "2i", 0.3288, 0.9024, 0.267]], "relaxed_in": "r²SCAN+rVV10", "starting_structure": "a measured one from the Crystallography Open Database"}, "values": {"refractive_index_at_long_wavelengths": 1.66, "electronic_permittivity": 2.74, "refractive_index_at_589_nm": 1.69, "refractive_index_at_589_nm_by_polarisation": {"at 25° from b": 1.53, "at 30° from a": 1.7, "at 21° from c": 1.82}, "birefringence_at_long_wavelengths": 0.251, "birefringence_at_589_nm": 0.29, "abbe_number": 27, "onset_of_direct_absorption_at_1_per_μm_eV": 4.65, "onset_above_band_gap_eV": 0.03, "onset_of_direct_absorption_at_10_per_μm_eV": 4.68, "direct_absorption_at_589_nm_per_μm": 0, "efficiency_of_an_ideal_solar_cell_0.5_μm_thick_by_direct_absorption_percent": 0.0}, "ground_state": {"method": "r²SCAN+rVV10", "program": "dft", "energy_above_hull_meV_per_atom": 253, "magnetic_order": "none"}, "notes_on_the_results": {"notes": ["Every transition is moved up by 0.78 eV, which makes the least direct gap 4.65 eV, as in HSE06. The band gap in HSE06 is 4.62 eV, and without phonons nothing is absorbed between the two.", "The transition across r²SCAN+rVV10's least direct gap, at the zone-boundary point k = (0.5, −0.5, 0), is forbidden or nearly so: its Kane energy 2|p|²/m is under 0.01 eV. The first transition at that point whose mean Kane energy is 1 eV or more lies 0.12 eV higher. But absorption is strong just above that gap, so the transition across the least direct gap doesn't describe the edge.", "Some polarisation reaches 1 per μm at 4.65 eV, and at 5.30 eV all of them do, a spread of 0.65 eV. The first polarisation lies at 33° from c and the last at 26° from b, 78° apart.", "Up to 12 eV, the mean ε₂, smoothed by 0.1 eV, has 5 peaks, of which the lowest in energy and the most prominent are 2.9 at 4.8 eV, 2.1 at 5.5 eV, 1.9 at 6.2 eV and 1.6 at 7.5 eV.", "The remaining notes are on the crystal's structure and ground state.", "Its volume ends 5% smaller than in the measured structure from which it began. The calculation leaves out thermal and zero-point expansion."]}, "run_times": {"this_property": ["HSE06 single point with band energies (72 atoms, 12 k-points, bands at 6 k-points): 48 s on 32 vCPUs (Intel Xeon).", "r²SCAN+rVV10 single point with independent-particle optics (72 atoms, 24 k-points, 304 bands, k·p interpolation between the k-points): 85 s on 16 vCPUs (Intel Xeon).", "r²SCAN+rVV10 single point with independent-particle optics (72 atoms, 24 k-points, 1 k-point for the optics, 109 empty bands): 53 s on 16 vCPUs (Intel Xeon).", "Together these used 62 vCPU-minutes."]}}